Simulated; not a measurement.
{"formula": "NiTe2", "space_group": "P-3m1", "property": "phonon-limited electrical resistivity", "method": {"name": "Harmonic phonons and their coupling to the electrons by linear response in PBEsol, with spin–orbit coupling, and then the Boltzmann equation, whose result our own script scales to the converged plasma energy", "program": "dft", "known_error": "In our tests on 16 heavy metals it gave 0.6 to 1.3 times the measured resistivities, and typically 0.85 times."}, "notes": ["The mesh of phonons stands for a supercell 12 Å wide. The electrons' smearing of 0.4 eV, with which the phonons were calculated, can hide a weak charge-density wave. For the sums over the Fermi surface, the phonons and their coupling were interpolated onto a much denser mesh.", "The resistivity that is given without an axis is the inverse of the conductivity's mean over directions, the mean free path is a mean too, and the plasma energy a root mean square.", "In our tests on 19 superconductors, which were without spin–orbit coupling, λ in PBEsol missed the value inferred from experiment by a factor of 1.4 on average.", "It's in PBEsol since we don't run r²SCAN's linear response with spin–orbit coupling."], "caution": "Some of these results are doubtful; see the notes after them.", "structure": {"cell": {"a": 3.85, "c": 5.288}, "sites": [["Ni", "1a", 0, 0, 0], ["Te", "2d", "1/3", "2/3", 0.2459]], "relaxed_in": "r²SCAN+rVV10", "starting_structure": "a measured one from the Crystallography Open Database"}, "values": {"resistivity_300K_microohm_cm": 19, "resistivity_by_axis_300K_microohm_cm": {"a": 18, "c": 20}, "resistivity_rise_300K_percent_per_K": 0.35, "resistivity_77K_microohm_cm": 3.6, "resistivity_of_8nm_wire_along_best_of_three_axes_300K_microohm_cm": 34, "current_weighted_mean_free_path_300K_nm": 7.7, "drude_lifetime_300K_fs": 10, "electronic_thermal_conductivity_by_wiedemann_franz_300K_W_per_m_K": 39, "plasma_energy_eV": 5.0, "plasma_energy_by_axis_eV": {"a": 5.1, "c": 4.9}, "root_mean_square_fermi_speed_1e6_m_per_s": 0.65, "states_of_both_spins_at_fermi_level_per_eV_per_atom": 0.51, "electron_phonon_coupling_lambda": 0.41, "transport_electron_phonon_coupling": 0.42, "phonon_energy_below_which_half_of_the_transport_coupling_lies_meV": 12, "phonon_energy_below_which_half_of_the_resistivity_at_77K_lies_meV": 11}, "ground_state": {"method": "r²SCAN+rVV10", "program": "dft", "energy_above_hull_meV_per_atom": 0, "magnetic_order": "none"}, "notes_on_the_results": {"notes": ["The values aren't for the structure given, but for the one to which it relaxes again in PBEsol without dispersion forces or spin–orbit coupling, where its volume is 3.7% smaller and its cell's proportions change by 3%.", "In μΩ cm, the resistivity is 1207 times the transport coupling, λ_tr, over the square of the plasma energy in eV, times 0.98 for how fully 300 K excites the phonons, and times 0.98 for the rest: the current favours the states that scatter least, and the bands change within kT of the Fermi level. The rise with temperature and the value at 77 K are by Ziman's formula, which at 77 K lay 10 to 80% above the full Boltzmann equation in our tests.", "The wire is a square one along a, the best of three directions at right angles, whose walls scatter every electron diffusely. Wires in other directions may differ: in our two tests on cubic metals, they gave up to 7% more in NiAl, and about twice as much in ReO₃.", "The mean free path isn't scaled to the converged plasma energy, and its convergence with the mesh for the Fermi surface wasn't checked. With an eighth of the points on the mesh for the Fermi surface, the resistivity comes out within 1%, and the wire's differs by under 1%. The full mesh's density of states is within 3% of the converged one. The phonons' own mesh wasn't refined. At q = (0.5, 0, 0) and q = (0.5, 0, 0.5) in the reciprocal axes of the cell that is given, where a distortion would double the primitive cell, the phonons are merely interpolated, so an instability there could be missed."]}, "run_times": {"this_property": ["PBEsol single point (3 atoms, 144 k-points): 4 s on 4 vCPUs (AMD EPYC).", "PBEsol relaxation (3 atoms, 700 k-points, 7 steps): 10 s on 4 vCPUs (AMD EPYC).", "PBEsol relaxation (3 atoms, 3,757 k-points, 5 steps): 8 s on 16 vCPUs (AMD EPYC).", "PBEsol+SOC DFPT electron–phonon coupling with its ground state, Boltzmann resistivity and Eliashberg equations (3 atoms, 486 k-points, 18-point q-mesh, 18,000-point fine k- and q-mesh): 17 min on 60 vCPUs (AMD EPYC).", "Together these used 17 vCPU-hours."]}}